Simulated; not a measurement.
{"formula": "MnCr2GeTe6", "space_group": "R3", "property": "magnetic ground state among collinear orders", "method": {"name": "r²SCAN+rVV10", "program": "dft", "known_error": "On metals of V to Ni other than oxides and halides in our tests, it told rightly whether a magnet has a net moment or is an antiferromagnet in 82 of 96, made strong magnets' net moments 14% too large on average, and gave moments to 13 of 22 that have no magnetic order. Its competing phases and elements may have used any of our builds. Put on one zero, their energies agreed within 0.13 meV per atom in nine of ten, but about one magnetic run in fifty ended in another state."}, "notes": ["The moments are spins alone, and a site's is that within a sphere whose radius is about 0.4 of its atom's shortest bond.", "A label such as Cr1 counts that element's sites, in the structure's order.", "The values with spin–orbit coupling rest on a further run, with no atom moved and the spins started along c. All the others leave it out.", "The polarisation is averaged over about 0.1 eV.", "Moments that are too large can reverse the polarisation's sign, as they do in iron.", "In our tests, without rVV10, r²SCAN made most magnetic metals' net moments too large, a few by over half. A weak moment can be several times too large, and even a large one may not be real."], "caution": "Some of these results are doubtful; see the notes after them.", "structure": {"cell": {"a": 6.987, "c": 18.634}, "sites": [["Mn", "3a", 0, 0, 0], ["Cr", "3a", 0, 0, 0.193], ["Cr", "3a", 0, 0, 0.6894], ["Ge", "3a", 0, 0, 0.4951], ["Te", "9b", 0.0199, 0.6707, 0.2645], ["Te", "9b", 0.0374, 0.3549, 0.7619]], "relaxed_in": "r²SCAN+rVV10", "starting_structure": "a calculated one from the Alexandria database"}, "values": {"magnetic_order": "ferromagnetic", "kind_of_order_is_decided_in_this_method": true, "net_moment_μB_per_formula_unit": 9.29, "magnetisation_T": 0.41, "site_moments_μB": {"Mn": 3.93, "Cr1": 3.23, "Cr2": 3.22, "Te1": -0.19, "Te2": -0.19}, "spin_polarisation_at_fermi_level_percent": 63, "with_spin_orbit": {"sizes_of_spin_moments_μB": {"Mn": 3.95, "Cr": 3.24, "Te": 0.18}, "net_spin_moment_μB_per_formula_unit": 9.51}, "without_it_on_the_same_k_points": {"sizes_of_spin_moments_μB": {"Mn": 3.94, "Cr": 3.23, "Te": 0.18}, "net_spin_moment_μB_per_formula_unit": 9.45}, "list_of_orders": [{"order": "parallel spins", "energy_meV_per_magnetic_atom": 0}, {"order": "spins opposed in none of the Cr1–Mn pairs at 3.60 Å, 1/3 of the Cr2–Mn pairs at 4.06 Å, 2/3 of the Cr1–Mn pairs at 4.81 Å, 1/3 of the Cr1–Cr2 pairs at 5.05 Å and 1/3 at 5.13 Å", "energy_meV_per_magnetic_atom": 69}, {"order": "spins opposed in all of the Cr1–Mn pairs at 3.60 Å, none of the Cr2–Mn pairs at 4.06 Å, none of the Cr1–Mn pairs at 4.81 Å, none of the Cr1–Cr2 pairs at 5.05 Å and all at 5.13 Å", "energy_meV_per_magnetic_atom": 76}, {"order": "Cr opposed to Mn (spins opposed in all of the Cr1–Mn pairs at 3.60 Å, all of the Cr2–Mn pairs at 4.06 Å, all of the Cr1–Mn pairs at 4.81 Å, none of the Cr1–Cr2 pairs at 5.05 Å and none at 5.13 Å)", "energy_meV_per_magnetic_atom": 119}]}, "ground_state": {"method": "r²SCAN+rVV10", "program": "dft", "energy_above_hull_meV_per_atom": 92}, "notes_on_the_results": {"notes": ["By their coarse meshes of k-points, the list's energies can be several meV off.", "This is the lowest state found from 16 collinear starts. The list's distances and energies, per Mn or Cr atom, are from rougher runs with fewer k-points, on the structure relaxed from parallel spins. With the two compared states relaxed and with the full k-points, the best other state lies 64 meV per Mn or Cr atom higher. The list leaves out further states, from +90 up."]}}